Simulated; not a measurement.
{"formula": "GaAlO3", "space_group": "C2/m", "property": "point defect", "of": {"defect": "Si on Ga's site"}, "method": {"name": "HSE06 supercell at one k-point, with the atoms relaxed from where r²SCAN left them after a search in PBEsol, and corrected for its size, with r²SCAN's changes of energy in a larger supercell of 190 atoms", "program": "VASP 6.6.1, with our DFT code for the band gap and the permittivities, and pydefect 0.10.1 for the correction", "known_error": "Twenty donors' levels were 0.13 eV from measured ones on average, but the eight deeper than 0.1 eV were 0.3 off and the worst 1.2; those tests had no larger supercell and no relaxation in the hybrid."}, "notes": ["Charges from +1 to −1 were calculated, in a supercell of 100 atoms whose images lie 10.3 Å apart. There, at one mean-value k-point, away from Γ, VASP relaxed 13 defect structures with PBEsol, and then, with r²SCAN, the best at each charge that the defect held. A relaxation stops, often at its first step in the second functional, once it is predicted to gain under 4 meV more in the first or 8 meV in the second, and that gain is counted. One that runs out of steps may have up to 50 meV left. The size correction (after Kumagai and Oba) uses a static permittivity of 8.4 to 11.1 by axis.", "Only the nearest neighbours are listed, so longer bonds may be left out.", "The remaining notes are on the crystal's structure and ground state.", "The gap in r²SCAN is typically 20 to 30% too narrow, by our tests."], "caution": "Some of these results are doubtful; see the notes after them.", "values": {"host_band_gap_eV": 5.19, "stable_charges": [1, 0], "transition_levels": [{"charges": "+1/0", "above_valence_band_eV": 5.14, "below_conduction_band_eV": 0.05, "kind": "shallow donor"}]}, "structure": {"cell": {"a": 12.003, "b": 2.954, "c": 5.724, "beta": 104.26}, "sites": [["Ga", "4i", 0.0915, 0, 0.2969], ["Al", "4i", 0.3399, 0, 0.1816], ["O", "4i", 0.1651, 0, 0.6174], ["O", "4i", 0.1751, 0, 0.0611], ["O", "4i", 0.4988, 0, 0.2409]], "relaxed_in": "r²SCAN", "starting_structure": "an ordered model of a disordered alloy, made by putting other elements into a structure from the Materials Project or the Crystallography Open Database and relaxing it with the learned potential PET-OMat"}, "ground_state": {"method": "r²SCAN", "program": "our DFT code", "energy_above_hull_meV_per_atom": 2, "magnetic_order": "none"}, "notes_on_the_results": {"notes": ["VASP then relaxed the perfect cell and three of the defect's structures in HSE06, on the same lattice. The perfect cell's atoms moved by up to 0.01 Å, which gained 0.04 eV, and the defect's structures were given the same moves beforehand. The valence-band top is the perfect cell's highest level, moved by r²SCAN's step from its k-point to the true top. The gap of 5.19 eV is HSE06's by our DFT code on r²SCAN's structure, plus the 0.05 eV by which relaxing widened it at the cell's k-point.", "With r²SCAN, VASP also relaxed the states that are stable or nearly so in a larger supercell, of 190 atoms whose images lie 13.1 Å apart, and corrected them likewise. That changed their energies by −0.05 eV at +1. HSE06 wasn't run in that cell, and its energies at those charges are given the same changes.", "As the Fermi level rises through the gap, the defect's charge goes from +1 to 0. (+1/0) is shallow: no deeper state of its electron was found, and a hydrogen-like model with a calculated band mass of 0.35 free-electron masses binds it by roughly 0.053 eV. No negative state was found to be stable in the gap (though the crossing (+1/−1) lies only 0.42 eV inside the conduction band).", "Counting from the valence-band top, the study from r²SCAN's energies, in HSE06's gap of 5.14 eV on r²SCAN's structure, has (+1/0) shallow, about 0.053 eV from the conduction-band bottom by a hydrogen-like model.", "At a charge of +1, it has 4 O at 1.65 Å, where Ga had 4 O at 1.82 to 1.87 Å.", "In HSE06 some of the charge is in a band at a charge of 0, so that state is left out.", "The defect's own relaxation in HSE06 gained 0.01 eV at +1 and 0.01 eV at −1.", "These further numbers aren't settled. A state at a charge of 0 isn't counted, since some of the charge is in a band. If it is counted, then by HSE06's own states, at +1, 0 and −1, (+1/0) lies 0.32 eV inside the conduction band. The energy of so spread an electron depends on the cell. At its one k-point, the perfect crystal's lowest empty level lies 0.62 eV above the conduction-band bottom, and the electron gains up to 0.13 eV by exchange with itself.", "A shallow level's depth isn't the hybrid's own, since the model takes its mass and permittivity from the study in r²SCAN. HSE06 often makes so wide a gap too narrow, by a few tenths of an eV or, in the widest, by over 2 eV, so levels may lie further from one edge or both than is given, and one just inside the true gap may be missed."]}, "run_times": {"this_property": ["Our DFT code, r²SCAN single point (10 atoms, 96 k-points): 6 s on 4 vCPUs (AMD EPYC).", "Our DFT code, HSE06 single point with band energies (10 atoms, 80 k-points, bands at 3 k-points): 32 s on 16 vCPUs (AMD EPYC).", "Our DFT code, r²SCAN single point with band energies (10 atoms, 200 k-points, bands at 4 k-points): 9 s on 4 vCPUs (AMD EPYC).", "Our DFT code, r²SCAN DFPT Γ-point phonons, permittivity and Born charges with their ground state (10 atoms, 96 k-points, further k-points of its own for the field's response): 14 s on 16 vCPUs (AMD EPYC).", "pydefect, finite-size charge corrections, 19 runs: 2 to 4 s each on 4 vCPUs, summing to 48 s.", "Its runs, timed or not, include those on the perfect crystal, and the semilocal search for the defect's structures."]}}